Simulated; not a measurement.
{"formula": "KTlPb2Cl6", "space_group": "R3", "property": "effective masses", "method": {"name": "r²SCAN+rVV10 without spin–orbit coupling or phonons, as the bare bands' conductivity masses, averaged over each edge's carriers at 300 K", "program": "The DFT code and BoltzTraP2 26.3.1", "known_error": "Without spin–orbit coupling, masses in compounds of Tl, Pb, Bi, Po or At can be far off, and in our tests on two lead chalcogenides were about four times the measured ones or more."}, "notes": ["A carrier's mass is the harmonic mean over directions.", "The distance to the next band is the least at one k-point, among the states within 0.1 eV of the edge.", "Spin–orbit coupling on its heavy atoms can change the masses markedly.", "Coordinates of k are in the reciprocal axes of the conventional cell.", "The remaining notes are on the crystal's structure and ground state.", "Without spin–orbit coupling, the gap in r²SCAN+rVV10 of a halide of Tl or Pb is typically about 10% too narrow.", "With spin–orbit coupling a gap in r²SCAN+rVV10 is usually too narrow, so it needn't be nearer the real one than the gap without."], "structure": {"cell": {"a": 7.827, "c": 18.131}, "sites": [["K", "3a", 0, 0, 0], ["Tl", "3a", 0, 0, 0.4941], ["Pb", "3a", 0, 0, 0.2278], ["Pb", "3a", 0, 0, 0.7244], ["Cl", "9b", 0.0693, 0.3733, 0.2921], ["Cl", "9b", 0.0818, 0.7157, 0.7963]], "relaxed_in": "r²SCAN+rVV10", "starting_structure": "a calculated one from the Alexandria database"}, "values": {"electron_mass_mₑ": 1.9, "electron_masses_by_direction_mₑ": {"in the ab plane": 1.7, "along c": 2.7}, "electron_density_of_states_mass_mₑ": 7.5, "effective_density_of_conduction_states_at_300_K_per_cm3": 5.1e+20, "conduction_bottom_at": "near k = (0.48, −0.27, 1.33)", "distance_to_the_next_conduction_band_eV": 0.05, "hole_mass_mₑ": 0.76, "hole_masses_by_direction_mₑ": {"in the ab plane": 0.69, "along c": 0.94}, "hole_density_of_states_mass_mₑ": 0.73, "effective_density_of_valence_states_at_300_K_per_cm3": 1.6e+19, "valence_top_at": "Γ", "distance_to_the_next_valence_band_eV": 0.5}, "ground_state": {"method": "r²SCAN+rVV10", "program": "dft", "energy_above_hull_meV_per_atom": 56, "magnetic_order": "none"}, "run_times": {"this_property": ["r²SCAN+rVV10 single point with band energies, 2 runs (10 atoms, 3×3×3 k-mesh): 6 s (bands at 1 k-point) and 15 s (bands at 30 k-points) on 4 vCPUs (Intel Xeon).", "r²SCAN+rVV10 single point with band energies, 5 runs (10 atoms, 3×3×3 k-mesh): from 8 s (bands at 75 k-points) to 22 s (bands at 272 k-points) on 16 vCPUs, summing to 74 s.", "BoltzTraP2, band interpolation and Boltzmann transport (10 atoms, 4 bands, 569 irreducible k-points): 16 s on 4 vCPUs (Intel Xeon).", "Together these used 22 vCPU-minutes."]}}